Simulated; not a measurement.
{"formula": "Cu2InAlS4", "space_group": "I-4", "property": "large polarons", "method": {"name": "r²SCAN, by Fröhlich's model and Feynman's solution of it, from the band masses, the Born charges and the vibrations at Γ", "program": "dft", "known_error": "In our tests on six simple semiconductors and halides, the electrons' coupling lay within 20% of the value that follows from measurements in five (listed by Devreese, arXiv:cond-mat/0004497) and was half of it in CuCl (whose measured phonon we took from memory), and holes, edges of d or f bands and compounds of Pb, Bi or Po weren't tested."}, "notes": ["Spin–orbit coupling is left out. Where an edge is made of the levels of In, other than s levels, it can change that carrier's mass severalfold, and the other values change with the mass.", "Masses are in electron masses, at the polar phonons' energy from each band edge, and α is the Fröhlich coupling. The model leaves out short-range forces, which can trap a carrier whatever its α.", "The remaining notes are on the crystal's structure and ground state.", "r²SCAN puts Cu's and Ag's filled d levels too high, so such a compound's gap is typically 0.6 to 1.1 eV too narrow, and can close."], "caution": "Some of these results are doubtful; see the notes after them.", "values": {"electron_frohlich_coupling": 0.319, "electron_polaron_binding_meV": 13, "electron_polaron_mass_m_e": 0.22, "hole_frohlich_coupling": 0.932, "hole_polaron_binding_meV": 37, "hole_polaron_mass_m_e": null, "mean_longitudinal_polar_phonon_meV": 39}, "structure": {"cell": {"a": 5.406, "c": 10.805}, "sites": [["Cu", "2a", 0, 0, 0], ["Cu", "2c", 0, 0.5, 0.25], ["In", "2b", 0, 0, 0.5], ["Al", "2d", 0, 0.5, 0.75], ["S", "8g", 0.2319, 0.2399, 0.8674]], "relaxed_in": "r²SCAN", "starting_structure": "a calculated one from the Materials Project"}, "ground_state": {"method": "r²SCAN", "program": "dft", "energy_above_hull_meV_per_atom": 5, "magnetic_order": "none"}, "notes_on_the_results": {"notes": ["ε∞ is 6.92 and ε₀ is 9.34, and 1/ε∞ − 1/ε₀, as a mean over directions, is 0.0374. The longitudinal polar modes that screen most lie between 22 and 56 meV.", "Electrons, at Γ: the conductivity mass is 0.21, and α uses ⟨√m⟩² = 0.20. Summed over the polar modes, α is 0.32, and with a mean phonon of 39 meV the length √(ħ/2mω) is 21.9 Å. The polaron is bound by 12.6 meV, and its mass is 0.22.", "Holes, at Γ: the conductivity mass is 1.5, and α uses ⟨√m⟩² = 1.7. Summed over the polar modes, α is 0.93, and with a mean phonon of 40 meV the length √(ħ/2mω) is 7.4 Å. The polaron is bound by 37.3 meV, and its mass is 1.8. By direction and band, the masses run from about 0.43 to 5.3 or more, so one mass stands for them only roughly. The band is no ellipsoid, and by a rough estimate its warping could change the polaron's mass by over a fifth. So the polaron's mass counts as no value.", "Each band within 0.12 eV of an edge is calculated out to 0.4 Å⁻¹ from it, and interpolated smoothly between the calculated directions. The conductivity mass is from the carriers' mean squared speed in those bands, by Boltzmann's weights. Their kT is set to two fifths of the phonons' energy, so that a parabolic band's current would be carried at that energy.", "For the coupling and the range of masses, a band is taken as a parabola in each direction, which understates α and the polaron's mass where it flattens further out. Where it doesn't reach the phonons' energy, the parabola is fitted where it comes nearest to that, and is rough. In the coupling, a split-off band counts by its Boltzmann factor at 300 K, or is left out if it's over 0.04 eV away and flat in some direction. A polaron's mass is the conductivity mass times the factor that Feynman's whole solution gives for the ellipsoid that best fits its band.", "With so narrow a calculated gap, ε∞ and a light band's mass can be far off, and the polarons' values with them."]}, "run_times": {"this_property": ["r²SCAN DFPT Γ-point phonons, permittivity and Born charges with their ground state (8 atoms, 128 k-points, further k-points of its own for the field's response): 32 s on 16 vCPUs (AMD EPYC 9R45).", "r²SCAN single point with band energies, 2 runs (8 atoms, 75 k-points): 13 s (bands at 49 k-points) and 25 s (bands at 169 k-points) on 4 vCPUs.", "Together these used 11 vCPU-minutes."]}}